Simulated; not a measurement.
{"formula": "WMn2", "space_group": "P6_3/mmc", "property": "a calculation that gave no result", "of": {"calculation": "magnetocrystalline anisotropy", "settings": {"functional": "r2SCAN", "self-consistent": false}}, "method": {"name": "magnetocrystalline anisotropy, for the crystal as relaxed in r²SCAN", "program": "dft"}, "notes": ["The remaining notes are on the crystal's structure and ground state.", "A non-collinear magnetic order, of which none was calculated, may be lower.", "r²SCAN can give a metal moments that are too large, or that the real one lacks, and can choose the wrong order."], "caution": "The crystal's structure or ground state is in some doubt; see the notes after the results.", "structure": {"cell": {"a": 4.839, "c": 7.79}, "sites": [["W", "4f", "1/3", "2/3", 0.0711], ["Mn", "2a", 0, 0, 0], ["Mn", "6h", 0.8267, 0.6534, 0.25]], "relaxed_in": "r²SCAN", "starting_structure": "a calculated one from the Open Quantum Materials Database"}, "ground_state": {"method": "r²SCAN", "program": "dft", "energy_above_hull_meV_per_atom": 104, "magnetic_order": "antiferromagnetic"}, "notes_on_the_results": {"notes": ["The anisotropy is not settled, since the spins' response to spin–orbit coupling comes out unstable. An unstable response may be the method's fault, or the calculated collinear order may be no minimum.", "The remaining notes are on the crystal's structure and ground state.", "In its magnetic order, a distortion shifts atoms by up to 0.04 Å, which is averaged out in the structure that is given."]}, "run_times": {"this_calculation": ["r²SCAN single point with force-theorem magnetic anisotropy, stopped by an error, 3 runs (24 atoms, 128 k-points, spin-polarised): 97 s to 4.3 min each on 16 vCPUs (AMD EPYC), summing to 8.2 min."]}}